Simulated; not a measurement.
{"formula": "NiSbS", "space_group": "P2_1/c", "property": "relaxed structure and formation energy", "method": {"name": "r²SCAN", "program": "dft", "known_error": "On magnetic metals in our tests, it missed measured formation enthalpies by 0.08 eV per atom and volumes by 2% on average. Its competing phases and elements may have used any of our builds. Put on one zero, their energies agreed within 0.13 meV per atom in nine of ten, but about one magnetic run in fifty ended in another state."}, "notes": ["A learned potential took the relaxation's first steps, and DFT finished it. No distortion of lower symmetry was looked for, except any that an order of spins or orbitals brings, so the crystal may be unstable against one.", "The values with spin–orbit coupling rest on a further run, with no atom moved and the spins started along c. All the others leave it out.", "The hull is built from a list of measured and predicted phases of these elements, in the same method. Most of those were relaxed by a learned potential and then loosely by DFT, which in a few left the potential's cell as it was.", "In our tests the cohesive energies of 22 transition metals missed by 0.4 eV per atom on average, and a compound carries its elements' errors in proportion.", "The states at the Fermi level are averaged over about 0.1 eV."], "caution": "Some of these results are doubtful; see the notes after them.", "values": {"formation_energy_eV_per_atom": -0.331, "energy_above_hull_meV_per_atom": 20, "cohesive_energy_eV_per_atom": 3.71, "band_gap_eV": 0.0, "states_at_fermi_level_per_eV_per_atom": 0.41, "unenhanced_sommerfeld_coefficient_mJ_per_K2_per_mol_of_atoms": 0.96, "density_g_per_cm3": 6.51, "volume_Å3_per_atom": 18.07, "magnetic_order": "antiferromagnetic", "kind_of_order_is_decided_in_this_method": false, "net_moment_μB_per_formula_unit": 0.0, "formation_energy_with_spin_orbit_eV_per_atom": -0.329, "band_gap_with_spin_orbit_eV": 0.0, "states_at_fermi_level_with_spin_orbit_per_eV_per_atom": 0.41, "dimensions_of_bonding": 3, "is_polar": false, "nearest_neighbours_Å": {"Ni–S": 2.32, "Sb–S": 2.55}, "neighbours": {"Ni": "3 S (1 at 2.32, 1 at 2.33 and 1 at 2.39 Å) and 3 Sb (1 at 2.55, 1 at 2.58 and 1 at 2.59 Å)", "Sb": "1 S at 2.55 Å and 3 Ni (1 at 2.55, 1 at 2.58 and 1 at 2.59 Å) [2 more S at 3.36 to 3.43 Å]", "S": "3 Ni (1 at 2.32, 1 at 2.33 and 1 at 2.39 Å) and 1 Sb at 2.55 Å [SNi₃Sb tetrahedron, angles 94 to 124°]"}, "shortest_distances_of_other_pairs_Å": {"Sb–Sb": 3.25, "Ni–Ni": 3.46}, "lowest_mixture_of_other_formulas": [{"formula": "NiS", "space_group": "P6_3/mmc", "share_of_atoms": 0.417, "formation_energy_eV_per_atom": -0.486}, {"formula": "NiSb2", "space_group": "Pnnm", "share_of_atoms": 0.375, "formation_energy_eV_per_atom": -0.193, "structure_is_from": "the Materials Project"}, {"formula": "Sb2S3", "space_group": "Pnma", "share_of_atoms": 0.208, "formation_energy_eV_per_atom": -0.304, "structure_is_from": "the Materials Project"}], "energy_above_that_mixture_meV_per_atom": 7}, "measured": ["Measured on NiSbS (P213): band gap 0 eV (metallic, no gap).", "Measured on NiSbS (ullmannite, P213): density 6.85 g/cm³.", "Measured on NiSbS (ullmannite, P213): density 6.65 g/cm³.", "Measured on NiSbS (P213): volume 17.41 Å³/atom (diffraction).", "Measured on NiSbS (P213): volume 16.95 Å³/atom (diffraction)."], "structure": {"cell": {"a": 6.14, "b": 5.907, "c": 6.206, "beta": 105.59}, "sites": [["Ni", "4e", 0.2248, 0.0163, 0.2375], ["Sb", "4e", 0.351, 0.6253, 0.145], ["S", "4e", 0.1421, 0.1289, 0.8544]], "relaxed_in": "r²SCAN", "before_relaxation": {"source": "a calculated one from the Alexandria database", "space_group": "P2_1/c", "cell": {"a": 6.163, "b": 5.925, "c": 6.24, "beta": 105.55}, "sites": [["Ni", "4e", 0.2225, 0.0178, 0.2377], ["Sb", "4e", 0.3517, 0.6266, 0.1453], ["S", "4e", 0.1418, 0.1293, 0.8579]]}}, "notes_on_the_results": {"notes": ["Through its 3 S, Ni shares an edge with 1 Ni, and corners with 4 Ni (Ni–S–Ni 122 to 124°). That count leaves out Sb.", "The formation energy is relative to ferromagnetic fcc Ni, rhombohedral Sb and orthorhombic S₈.", "The crystal lies 20 meV per atom above another structure of this formula, a measured one (COD 9012259) in space group P2_13. That structure has a formation energy of −0.350 eV per atom and 17.4 Å³ per atom, and is listed with 12 atoms in its primitive cell. On its own mesh of k-points, that structure's gap is zero in r²SCAN.", "The magnetic order is undecided, since the lowest states are too close to rank with confidence. Only some starts reach its moments, and DFT often gives such a metal moments that the real one lacks, so this one's may not be real."]}, "run_times": {"relaxation_and_ground_state": ["The learned potential PET-OMat, first guess at the structure, which DFT may not use (12 atoms): 15 s on 4 vCPUs (Intel Xeon).", "r²SCAN single point, 4 runs (12 atoms): from 10 s (144 k-points, light settings) to 25 s (150 k-points, light settings) on 4 vCPUs, summing to 80 s.", "r²SCAN single point, 19 runs: from 5 s (12 atoms, 150 k-points, spin-polarised, light settings) to 81 s (12 atoms, 432 k-points, spin-polarised) on 16 vCPUs, summing to 9.3 min.", "r²SCAN relaxation, 3 runs (12 atoms, spin-polarised): from 36 s (180 k-points, 6 steps) to 2.4 min (432 k-points, 5 steps) on 16 vCPUs (Intel Xeon), summing to 4.0 min.", "r²SCAN single point with band energies (12 atoms, 432 k-points, bands at 323 k-points, spin-polarised): 36 s on 16 vCPUs (AMD EPYC).", "r²SCAN single point with density of states (12 atoms, 90 k-points, 720-point k-mesh for the density of states, spin-polarised): 14 s on 16 vCPUs (AMD EPYC).", "r²SCAN+SOC single point with density of states (12 atoms, 90 k-points, 720-point k-mesh for the density of states): 62 s on 16 vCPUs (AMD EPYC).", "Together these used 4.1 vCPU-hours."]}}